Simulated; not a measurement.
{"formula": "Sr2In2O5", "space_group": "Ima2", "property": "point defect", "of": {"defect": "Sn on In's site", "site": ["In", "4a", 0, 0, 0.4866]}, "method": {"name": "r²SCAN supercell at one k-point, searched from several starting structures in PBEsol, corrected for its size, and set against HSE06's band edges", "program": "VASP 6.6.1, with our DFT code for the band edges and the permittivity, and pydefect 0.10.1 for the correction", "known_error": "Twenty donors' levels were 0.15 eV from measured ones on average, but the seven deeper than 0.1 eV were 0.4 off and the worst 1.4; formation energies were 0.5 eV off for Schottky and Frenkel pairs, nearly all in halides, and a like calculation of neutral oxygen vacancies was 0.8 eV off."}, "notes": ["Charges from +1 to −1 were calculated, in a supercell of 90 atoms whose images lie 12.2 Å apart. There, at one mean-value k-point, away from Γ, VASP relaxed nine defect structures with PBEsol, and then, with r²SCAN, the best at each charge that the defect held. A relaxation stops, often at its first step in the second functional, once it is predicted to gain under 4 meV more in the first or 8 meV in the second, and that gain is counted. One that runs out of steps may have up to 50 meV left. The size correction (after Kumagai and Oba) uses a static permittivity of 11.4 to 15.8 by axis. Of two sites it is on the one that is lowest at a charge of +1, by 0.77 eV in PBEsol. Its other charges were started only there, and on another site its levels may differ.", "Only the nearest neighbours are listed, so longer bonds may be left out.", "The remaining notes are on the crystal's structure and ground state.", "The gap of an oxide of Zn, Cd, In or tetravalent Sn in r²SCAN is often half the real one."], "caution": "Some of these results are doubtful; see the notes after them.", "values": {"host_band_gap_eV": 2.3, "stable_charges": [1, 0], "transition_levels": [{"charges": "+1/0", "above_valence_band_eV": 2.28, "below_conduction_band_eV": 0.03, "kind": "shallow donor"}], "formation_energy_with_fermi_level_at_valence_band_top_eV": {"+1": -2.01, "0": 0.27}, "formation_energy_with_fermi_level_in_mid_gap_eV": -0.86, "growth_for_these_energies": {"favours_the_defect": "most", "chemical_potentials_from_elements_at_0_K_eV": {"Sn": -0.1, "In": 0.0}, "in_equilibrium_with": ["the phases into which the crystal would decompose, in its place", "elemental In", "solid SrIn₂O₄ from the Materials Project", "solid Sr₂SnO₄ from the Materials Project"]}}, "structure": {"cell": {"a": 15.862, "b": 6.066, "c": 5.837}, "sites": [["Sr", "8c", 0.107, 0.025, 0], ["In", "4a", 0, 0, 0.4866], ["In", "4b", 0.25, 0.5634, 0.028], ["O", "4b", 0.25, 0.6178, 0.3858], ["O", "8c", 0.0161, 0.7442, 0.2403], ["O", "8c", 0.1385, 0.0782, 0.4436]], "relaxed_in": "r²SCAN", "starting_structure": "a measured one from the Crystallography Open Database"}, "ground_state": {"method": "r²SCAN", "program": "our DFT code", "energy_above_hull_meV_per_atom": 46, "magnetic_order": "none"}, "notes_on_the_results": {"notes": ["Aligned by the mean electrostatic potential, HSE06's valence-band top lies 0.61 eV below r²SCAN's, and its conduction-band bottom 0.22 eV above r²SCAN's, whose gap is 1.47 eV with the supercell's settings. Unless it is said below, a deep level stays put while those edges move, so its depth changes by that edge's shift.", "The level (+1/0) is shallow: no deeper state of its electron was found by a search that began in PBEsol, and a hydrogen-like model with a calculated band mass of 0.33 free-electron masses binds it by roughly 0.027 eV.", "At a charge of +1, it has 6 O at 2.04 to 2.16 Å, where In had 6 O at 2.11 to 2.26 Å.", "These energies put the crystal 46 meV per atom above its competing phases of other formulas, so it is taken as level with them, which narrows the chemical potentials' range or fixes them.", "At a charge of −1 the extra electrons spread widely from each of the search's usual starting structures that settled in PBEsol, whose conduction band lies too low. So four distorted starting structures were relaxed again at a k-point where that band lies 0.41 eV higher. None gave a settled structure with those electrons localised in the gap. A DX centre isn't ruled out.", "O₂ is taken as no richer than at 1000 K and 1 bar, and all else is at 0 K. With the Fermi level less than 2.01 eV above the valence-band top its energy is below zero, so it would form until it had pushed the Fermi level back."]}, "run_times": {"this_property": ["Our DFT code, r²SCAN single point (18 atoms, 32 k-points): 14 s on 4 vCPUs (Intel Xeon 6975P-C).", "Our DFT code, HSE06 single point (18 atoms, 64 k-points): 2.0 min on 16 vCPUs (AMD EPYC).", "Our DFT code, r²SCAN single point with band energies (18 atoms, 64 k-points, bands at 4 k-points): 25 s on 4 vCPUs (Intel Xeon).", "Our DFT code, r²SCAN DFPT Γ-point phonons, permittivity and Born charges with their ground state (18 atoms, 120 k-points, further k-points of its own for the field's response): 1.8 min on 16 vCPUs (AMD EPYC).", "pydefect, finite-size charge corrections, 9 runs: 2 s each on 4 vCPUs, summing to 18 s.", "Its runs, timed or not, include those on the perfect crystal, and any on an element, but not those behind its hull of competing phases."]}}